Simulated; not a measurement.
{"formula": "BiZrSbO6", "space_group": "P-31c", "property": "elastic stiffness", "method": {"name": "r²SCAN, from the stresses under strains of about 1% with the atoms relaxed, at 0 K", "program": "dft", "known_error": "In our tests of r²SCAN on semiconductors and insulators without moments, the bulk modulus was typically 6% from the measured one (167 crystals), and the shear modulus 4%, mostly too high (57)."}, "notes": ["The constants are the independent ones, in Voigt's notation, with x along a and y in the plane of a and b.", "The first three moduli are a polycrystal's, as Hill's means of Reuss's and Voigt's bounds, and they give the sound speeds and the Debye temperature. The hydrostatic bulk modulus is a single crystal's, in the limit of zero pressure. The minimum conductivity is Cahill's estimate of what vibrations alone would carry in the same solid fully disordered, at high temperature, and isn't the crystal's.", "An elastically stable crystal can still have unstable vibrations.", "The values leave out spin–orbit coupling.", "The remaining notes are on the crystal's structure and ground state.", "With spin–orbit coupling a gap in r²SCAN is usually too narrow, so it needn't be nearer the real one than the gap without."], "structure": {"cell": {"a": 5.432, "c": 9.808}, "sites": [["Bi", "2b", 0, 0, 0], ["Zr", "2c", "1/3", "2/3", 0.25], ["Sb", "2d", "2/3", "1/3", 0.25], ["O", "12i", 0.0157, 0.3717, 0.6389]], "relaxed_in": "r²SCAN", "starting_structure": "a calculated one from the Alexandria database"}, "values": {"bulk_modulus_GPa": 142, "shear_modulus_GPa": 63.6, "young_modulus_GPa": 166, "poisson_ratio": 0.3, "elastically_stable": true, "elastic_constants_GPa": {"C11": 272, "C12": 132, "C13": 98.2, "C33": 151, "C44": 70.2, "C15": 17.6}, "density_g_per_cm3": 6.86, "hydrostatic_bulk_modulus_GPa": 133, "bulk_modulus_bounds_GPa": [133, 150], "shear_modulus_bounds_GPa": [60.7, 66.6], "universal_anisotropy_index": 0.62, "bulk_over_shear_modulus": 2.23, "young_moduli_along_x_y_z_GPa": [178, 178, 103], "linear_compressibilities_along_x_y_z_per_TPa": [1.26, 1.26, 5.0], "longitudinal_sound_speed_km_per_s": 5.74, "transverse_sound_speed_km_per_s": 3.04, "mean_sound_speed_km_per_s": 3.4, "debye_temperature_K": 421, "minimum_lattice_thermal_conductivity_W_per_m_K": 1.1}, "ground_state": {"method": "r²SCAN", "program": "dft", "energy_above_hull_meV_per_atom": 89, "magnetic_order": "none"}, "notes_on_the_results": {"notes": ["The remaining notes are on the crystal's structure and ground state.", "Without spin–orbit coupling, a wide gap in r²SCAN of an oxide of Bi is typically within about 10% of the measured edge of absorption."]}, "run_times": {"this_property": ["r²SCAN relaxation in a fixed cell for the elastic constants, 5 runs (18 atoms, 75 k-points): from 7 s (1 step) to 14 s (5 steps) on 16 vCPUs (AMD EPYC), summing to 59 s."]}}